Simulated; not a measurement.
{"formula": "Ca2AsP", "space_group": "R3m", "property": "refractive index and optical absorption", "method": {"name": "r²SCAN+rVV10 by independent particles, moved to HSE06's gap, without excitons, local fields, phonons or spin–orbit coupling", "program": "dft", "known_error": "In our tests on 54 crystals with direct gaps over 1.2 eV, it missed the refractive index measured below the gap by 3% on average, while Abbe numbers were about a quarter too high, and absorption near the edge was often only half the measured."}, "notes": ["Local fields, which are strong in a molecule or a molecular ion, would lower the index most along its bonds, and can halve the birefringence."], "caution": "Some of these results are doubtful; see the notes after them.", "structure": {"cell": {"a": 4.507, "c": 34.437}, "sites": [["Ca", "3a", 0, 0, 0], ["Ca", "3a", 0, 0, 0.0929], ["Ca", "3a", 0, 0, 0.2561], ["Ca", "3a", 0, 0, 0.51], ["As", "3a", 0, 0, 0.7074], ["As", "3a", 0, 0, 0.8055], ["P", "3a", 0, 0, 0.6349], ["P", "3a", 0, 0, 0.8772]], "relaxed_in": "r²SCAN+rVV10", "starting_structure": "a calculated one from the Alexandria database"}, "values": {"refractive_index_at_long_wavelengths": 2.85, "electronic_permittivity": 8.31, "refractive_index_at_589_nm": 3.33, "refractive_index_at_589_nm_by_polarisation": {"across c": 2.76, "along c": 4.48}, "birefringence_at_long_wavelengths": 0.856, "birefringence_at_589_nm": 1.726, "abbe_number": null, "onset_of_direct_absorption_at_1_per_μm_eV": 1.18, "onset_above_band_gap_eV": 0.63, "onset_of_direct_absorption_at_10_per_μm_eV": 2.23, "direct_absorption_at_589_nm_per_μm": 7.8, "efficiency_of_an_ideal_solar_cell_0.5_μm_thick_by_direct_absorption_percent": 11.1}, "ground_state": {"method": "r²SCAN+rVV10", "program": "dft", "energy_above_hull_meV_per_atom": 87, "magnetic_order": "none"}, "notes_on_the_results": {"notes": ["Every transition is moved up by 0.38 eV, which makes the least direct gap 0.90 eV, as in HSE06. The band gap in HSE06 is 0.55 eV, and without phonons nothing is absorbed between the two.", "The transition across r²SCAN+rVV10's least direct gap, at Γ, is weak: its Kane energy 2|p|²/m is 0.21 eV, as a mean over polarisations (0.32 across c and 0.00 along c). That is summed over the 2 transitions within about 0.03 eV of the lowest. The first transition at that point whose mean Kane energy is 1 eV or more lies 1.92 eV higher.", "Some polarisation reaches 1 per μm at 1.00 eV, and at 1.21 eV all of them do, a spread of 0.22 eV. By axis, it is first reached at 1.00 eV across c and 1.21 eV along c.", "Up to 8 eV, the mean ε₂, smoothed by 0.1 eV, has peaks of 12 at 4.1 eV and 9.1 at 5.4 eV.", "Light of 589 nm lies above the direct gap, so the index there is the real part of a complex one, which we haven't tested and which can change fast with the wavelength. The mean index rises by 0.0127 from 656 to 486 nm, for an Abbe number of 183.4, which doesn't count, since the crystal absorbs at or near those wavelengths.", "The mean indices, the absorption, its onsets and the efficiency are from n and k averaged over the three principal polarisations, whose permittivities are the eigenvalues of the complex tensor. The electronic permittivity is the mean of those eigenvalues in the static limit, and so needn't be the mean index squared. At 589 nm the three polarisations have indices of 2.76, 2.76 and 4.48, and coefficients 4πk/λ of 2.7, 2.7 and 18 per μm. Where the polarisations differ much, a real film or powder can be far from their mean, depending on its grains' size and orientation.", "Sunlight (AM1.5G) offers 64.6 mA/cm² above the band gap of 0.55 eV, of which a film 500 nm thick on a mirror, with no reflection at its front, absorbs 43.1 by direct transitions. With only the radiative loss of a perfect absorber with that gap, a film's efficiency would be 11.1%. With so indirect a gap a real film also absorbs with a phonon's help, as silicon does, and could be far more efficient.", "Spin–orbit coupling, which is left out, narrows the band gap by 0.06 eV, and may move the onsets by as much.", "The onsets share the error of HSE06's gap. In our tests on 27 semiconductors to which it gave under 1 eV, HSE06 missed the measured gap by 0.2 eV on average.", "The remaining notes are on the crystal's structure and ground state.", "Another structure of this formula, one from Alexandria in space group P-6m2, lies 69 meV per atom below the crystal.", "In r²SCAN+rVV10, a gap as narrow as this crystal's is often half the real one, or less."]}, "run_times": {"this_property": ["HSE06 single point with band energies, 2 runs (8 atoms, 100 k-points, bands at 3 k-points): 83 s to 1.9 min each on 16 vCPUs (Intel Xeon).", "r²SCAN+rVV10 single point with independent-particle optics (8 atoms, 169 k-points, 98 bands, k·p interpolation between the k-points): 69 s on 4 vCPUs (Intel Xeon).", "r²SCAN+rVV10 single point with independent-particle optics (8 atoms, 169 k-points, 1 k-point for the optics, 33 empty bands): 34 s on 4 vCPUs (Intel Xeon).", "Together these used 59 vCPU-minutes."]}}